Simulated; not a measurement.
{"formula": "Na(ClO2)F2", "space_group": "Cmcm", "property": "band gap", "method": {"name": "HSE06, without phonons or spin–orbit coupling, but for the values that name the coupling", "program": "dft", "known_error": "In our tests on crystals other than halides to which it gave 4 to 6 eV, HSE06 missed 14 measured band gaps by 0.4 eV on average, nearly always too narrow, and 28 edges of absorption by as much, either way."}, "notes": ["Coordinates of k are in the reciprocal axes of the conventional cell."], "values": {"band_gap_eV": 4.98, "gap_type": "direct", "valence_top_at": "zone-boundary point k = (0.5, 0.5, 0)", "conduction_bottom_at": "zone-boundary point k = (0.5, 0.5, 0)", "least_direct_gap_eV": 4.98, "band_gap_with_spin_orbit_eV": 4.98}, "structure": {"cell": {"a": 6.746, "b": 7.724, "c": 6.94}, "sites": [["Na", "4a", 0, 0, 0], ["Cl", "4c", 0, 0.4155, 0.25], ["O", "8f", 0, 0.314, 0.077], ["F", "8g", 0.2092, 0.9614, 0.25]], "relaxed_in": "r²SCAN", "starting_structure": "a calculated one from the Alexandria database"}, "ground_state": {"method": "r²SCAN", "program": "dft", "energy_above_hull_meV_per_atom": 39, "band_gap_eV": 3.81, "magnetic_order": "none"}, "notes_on_the_results": {"notes": ["Spin–orbit coupling doesn't change the gap in r²SCAN on this structure, and so is taken not to change HSE06's."]}, "run_times": {"this_property": ["HSE06 single point with band energies (12 atoms, 32 k-points, bands at 3 k-points): 24 s on 16 vCPUs (Intel Xeon).", "r²SCAN+SOC single point with band energies (12 atoms, 60 k-points, with a search for the band edges over many further k-points): 13 s on 16 vCPUs (Intel Xeon).", "Together these used 9.9 vCPU-minutes.", "Of these, the runs added for a study of the band edges with spin–orbit coupling (methods run: r²SCAN+SOC) used 3.5 vCPU-minutes.", "A calculation may also rest on runs that weren't added for it."]}}